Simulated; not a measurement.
{"formula": "Mn", "space_group": "I-43m", "property": "dilute substitutional solute", "of": {"solute": "Sn"}, "method": {"name": "r²SCAN supercell, relaxed in a fixed cell and corrected for its strain", "program": "dft", "known_error": "In pure non-magnetic metals, plain r²SCAN missed 22 measured heats of solution by 0.13 eV on average and up to 0.5, 32 changes of volume by 0.6 Å³ and up to 3.8, with transition metals' the worst, and 18 bindings with a vacancy by 0.07 eV and up to 0.2, and all three heats at saturation were 0.3 to 0.7 eV too high; no magnet was checked in this functional."}, "notes": ["No site between the atoms was calculated. Each relaxation kept its starting symmetry, so a lower form with less would have been missed. Zero-point motion and the entropy of vibrations are left out.", "An element's sites are numbered in the order in which the structure lists them.", "The remaining notes are on the crystal's structure and ground state.", "A real form can lie above another if it is made at high pressure or temperature. DFT can also misrank two forms, as r²SCAN puts rutile above anatase, and hcp Co above bcc.", "r²SCAN can give a metal moments that are too large, or that the real one lacks, and can choose the wrong order.", "r²SCAN's large moments on Mn made several metals' volumes over 5% too large in our tests."], "caution": "The crystal's structure or ground state is in some doubt; see the notes after the results.", "structure": {"cell": {"a": 9.396}, "sites": [["Mn", "2a", 0, 0, 0], ["Mn", "8c", 0.1697, 0.1697, 0.1697], ["Mn", "24g", 0.0966, 0.0966, 0.7104], ["Mn", "24g", 0.1417, 0.1417, 0.4574]], "relaxed_in": "r²SCAN", "starting_structure": "a measured one from the Crystallography Open Database"}, "values": {"replaces": "Mn", "site": ["Mn", "8c", 0.1697, 0.1697, 0.1697], "heat_of_solution_from_its_element_eV": -0.23, "the_same_with_the_replaced_atom_put_in_its_reference_form_eV": -0.35, "heat_of_solution_at_saturation_eV": null, "change_of_volume_Å3_per_solute_atom": 3.2}, "ground_state": {"method": "r²SCAN", "program": "dft", "energy_above_hull_meV_per_atom": 119, "magnetic_order": "ferrimagnetic"}, "notes_on_the_results": {"notes": ["One atom of Sn took the place of one of Mn in a ferrimagnetic supercell of 58 atoms that repeats every 9.4 Å, and the atoms were relaxed in the fixed cell. Each of four unlike sites was calculated.", "Its heat of solution on Mn2 is −0.35 eV, counted from grey Sn (space group Fd-3m). It would be −0.02 eV on Mn1, −0.02 eV on Mn3 and 0.08 eV on Mn4. At saturation the heat on Mn2 is −0.13 eV, with a chemical potential, counted from the element at 0 K, of −0.22 eV for Sn, in equilibrium with solid Mn₃Sn (structure by analogy). That heat depends on how stable solid Mn₃Sn really is, for which only a predicted structure was used. The heats in these notes put the replaced atom in its element's reference form, which by this method lies 119 meV per atom below the host. That lowers them by as much, or by more where a compound sets one. r²SCAN puts grey tin about 0.1 eV too low beside the metal, which raises a heat that is counted from it. The heat at saturation isn't settled for this form of the host, and is only for information.", "Relaxing moves the nearest atoms: 16 Mn by between 0.03 Å inwards and 0.07 Å outwards. By the cell's stress and the host's bulk modulus, each atom of Sn would swell the crystal by 3.2 Å³, or 22% of a mean atom's volume. The Sn has next to no moment. It changes the crystal's net moment by −0.98 μB.", "The remaining notes are on the crystal's structure and ground state.", "Its volume ends 17% larger than in the measured structure from which it began, which is beyond the usual error.", "Another structure of this formula, in space group Im-3m, lies 119 meV per atom below the crystal."]}, "run_times": {"this_property": ["Choice of a supercell: 2 s on 16 vCPUs (AMD EPYC).", "r²SCAN single point, 5 runs (spin-polarised): from 79 s (29 atoms, 8×8×8 k-mesh) to 5.7 min (58 atoms, 256 k-points) on 16 vCPUs, summing to 14 min.", "r²SCAN single point, 2 runs (58 atoms, 256 k-points, spin-polarised): 8.6 to 18 min each on 32 vCPUs (AMD EPYC).", "r²SCAN relaxation in a fixed cell, 8 runs (58 atoms, 3×3×3 k-mesh, spin-polarised): from 82 s (5 steps) to 4.9 min (6 steps) on 16 vCPUs (AMD EPYC), summing to 24 min.", "Together these used 25 vCPU-hours.", "Its runs, timed or not, include those on the perfect crystal, but not any shared ones behind its elements' energies and its competing phases."]}}